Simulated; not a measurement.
{"formula": "KCl", "space_group": "Fm-3m", "property": "relaxed structure and ground state", "method": {"name": "r²SCAN+D3", "program": "dft", "in_general": "The crystal is relaxed with density functional theory in a plane-wave PAW code, using r²SCAN+D3, with spin. That is r²SCAN, a meta-GGA functional, with the D3(BJ) correction for dispersion forces. DFT starts from a learned potential's guess (PET-MAD or PET-OMat) where that lies near the starting structure, and from the starting structure too where the guess goes far. A few collinear magnetic orders are tried wherever a moment survives, and the relaxation keeps the starting symmetry unless such an order lowers it. All this is at 0 K, for perfectly ordered crystals, without zero-point energy, spin–orbit coupling or a Hubbard U. D3 adds an attraction between pairs of atoms, whose strength goes by their elements and their numbers of neighbours. It is used with Becke–Johnson damping and without its three-body term. D4 has one, but its pair terms differ too, since they depend on charges and have other fitted numbers. In the binding between layers, chains or molecules, that difference outweighed the triples in about half of 38 crystals that we compared. For some elements the pairs' strength can change abruptly with the number of neighbours, which put steps of up to 75 meV per atom in the energies of their measured crystals as we scaled the cells. Such steps turned up with Cr, Mn, Fe, Co, Ni, Ge, Mo, Tc, Ru, Pd, In, Sn, W, Re, Tl and Pb, though seldom with some of them."}, "structure": {"cell": {"a": 6.238}, "sites": [["K", "4a", 0, 0, 0], ["Cl", "4b", 0.5, 0.5, 0.5]], "relaxed_in": "r²SCAN+D3", "starting_structure": "a measured one from the Crystallography Open Database", "before_relaxation": {"space_group": "Fm-3m", "cell": {"a": 6.288}, "sites": [["K", "4a", 0, 0, 0], ["Cl", "4b", 0.5, 0.5, 0.5]]}}, "values": {"volume_Å3_per_atom": 30.35, "density_g_per_cm3": 2.04, "formation_energy_eV_per_atom": -2.305, "band_gap_eV": 5.92, "least_direct_gap_eV": 5.92, "magnetic_order": "none"}, "measured": ["Measured at 298 K: a = 6.288 Å (Walker et al., American Mineralogist 89, 204, 2004; COD 9003112). The relaxed volume is 2.4% smaller."], "notes_on_the_results": {"notes": ["Relaxed KCl: space group Fm-3m, 2 atoms in the primitive cell, 30.35 Å³ per atom, 2.04 g/cm³", "Neighbours: K has 6 Cl at 3.12 Å [KCl₆ octahedron]. Cl has 6 K at 3.12 Å.", "Formation energy: −2.305 eV per atom, from bcc K (space group Im-3m) and Cl₂ molecules.", "Magnetism: no moments survive from a start with parallel spins.", "Band gap (r²SCAN+D3): 5.92 eV, direct, at Γ."]}, "run_times": {"this_calculation": ["r²SCAN+D3 single point, 2 runs (2 atoms): 2 s (9×9×9 k-mesh) and 6 s (5×5×5 k-mesh, spin-polarised) on 4 vCPUs (Intel Xeon).", "r²SCAN+D3 relaxation (2 atoms, 5×5×5 k-mesh, 4 steps): 17 s on 4 vCPUs (Intel Xeon).", "r²SCAN+D3 single point with band energies, 2 runs (2 atoms, 5×5×5 k-mesh): 2 s (bands at 2 k-points) and 3 s (bands at 45 k-points) on 4 vCPUs (Intel Xeon).", "s-dftd3, D3 dispersion energies at several volumes (2 atoms): 1 s on 4 vCPUs (AMD EPYC).", "Together these used 2.1 vCPU-minutes."]}}